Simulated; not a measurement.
{"material": "amorphous Zr₀.₇Ti₀.₃O₁.₄₅N₀.₃₆ on Si", "family": "amorphous insulators on silicon, germanium and other cubic channels", "design": {"channel": "Si", "host": "Zr", "guest": "Ti", "share": 0.3, "nitrogen": 0.2}, "what": "one cell of amorphous Zr₀.₇Ti₀.₃O₁.₄₅N₀.₃₆", "formula": "Ti11Zr26N14O53", "method": "Quenched from the melt with the learned potential PET-MAD, which also gave the vibrations, and relaxed with its cell in r²SCAN (our DFT code). The gap with vibrations is from one snapshot, so its difference from the gap at rest is noisy. A gap is at Γ. It passes over one filled level for every 20 anions, and up to as many empty ones that are spread over fewer than ten atoms. The optical permittivity is from r²SCAN in VASP.", "check_against_measurements": {"summary": "This method failed its check, against internal photoemission from one group on 12 channels and photoemission from seven groups on silicon. Between channels, a change in the insulator's conduction edge over the channel's valence edge was 0.68 eV off (root mean square), where 0.5 was allowed and predicting no change gives 0.70. A change of insulator was 0.69 eV off for electrons, against 0.64, and 0.87 for holes, against 0.92. Without silica, both were about twice as far off as predicting no change. Against internal photoemission, the conduction edges of insulators other than silica lay 0.5 eV too low on silicon, on average, and 0.5 eV too high on germanium. Barriers for holes were 0.7 eV too high on average, and Al₂O₃'s and HfO₂'s on silicon 0.9 to 2.3 eV too high. Nine of the alloy channels weren't compared, SiGe among them. The channel's gap, which the barrier for electrons subtracts, is unchecked, as are the density, the permittivity and the bonds.", "properties": {}}, "caveats": ["By our own rule, a cell is partly crystallised if its cations' strongest Bragg peak is over half a perfect crystal's. Glassy ones have 0.15 to 0.4 of it, and some lie between.", "The hybrid's gaps of these glasses can miss those of real films by about 2 eV either way. Silica's is 9.9 eV against a measured 8.9 (Afanas'ev and Stesmans, 2000)."], "quench_ps": 13.8, "partly_crystallised": false, "density_g_cm3": 4.789, "optical_permittivity_zz": 5.158, "gap_ev": {"r2scan": 2.995, "hse06": 3.933, "dielectric_dependent_pbe0": 4.223, "dielectric_dependent_pbe0_with_vibrations": 4.049}, "cations": {"Ti": {"anions_around": 5.091, "median_bond_angstrom": 1.93}, "Zr": {"anions_around": 6.462, "median_bond_angstrom": 2.138}}, "largest_force_left_ev_angstrom": 0.024, "structure_from_learned_potential": {"lattice_angstrom": [[11.093, 0.0, 0.0], [0.0, 11.093, 0.0], [0.0, 0.0, 11.093]], "sites_fractional": [["Ti", 0.0341, 0.7405, 0.3201], ["O", 0.1422, 0.3323, 0.9063], ["O", 0.0838, 0.5832, 0.373], ["Ti", 0.3494, 0.12, 0.6845], ["O", 0.3703, 0.6242, 0.3071], ["N", 0.5333, 0.1503, 0.3268], ["O", 0.2419, 0.9745, 0.6273], ["Zr", 0.4224, 0.2985, 0.446], ["O", 0.7733, 0.828, 0.7921], ["O", 0.7904, 0.0756, 0.7836], ["O", 0.7255, 0.1835, 0.4879], ["O", 0.9068, 0.6944, 0.2344], ["O", 0.2417, 0.45, 0.7313], ["N", 0.5519, 0.5434, 0.1292], ["Zr", 0.2718, 0.0225, 0.4426], ["Ti", 0.9654, 0.6387, 0.8591], ["Zr", 0.0896, 0.3063, 0.0898], ["O", 0.4543, 0.4321, 0.8865], ["Ti", 0.927, 0.055, 0.6914], ["Zr", 0.6021, 0.0425, 0.5013], ["O", 0.2108, 0.4562, 0.0943], ["Ti", 0.3106, 0.5282, 0.5921], ["Zr", 0.1127, 0.031, 0.1658], ["O", 0.4566, 0.0281, 0.1167], ["N", 0.6628, 0.0935, 0.0076], ["O", 0.4017, 0.8857, 0.4189], ["O", 0.9785, 0.7569, 0.4867], ["Zr", 0.2243, 0.5103, 0.2699], ["O", 0.6379, 0.9085, 0.3853], ["O", 0.5684, 0.9337, 0.866], ["O", 0.0817, 0.0787, 0.3919], ["O", 0.1077, 0.3627, 0.2721], ["Zr", 0.6029, 0.7826, 0.7537], ["Zr", 0.1902, 0.7426, 0.9903], ["O", 0.3937, 0.381, 0.2576], ["Zr", 0.8136, 0.1633, 0.0986], ["N", 0.2795, 0.1993, 0.3731], ["N", 0.8487, 0.5119, 0.4879], ["Zr", 0.5499, 0.3582, 0.7463], ["Ti", 0.6869, 0.5322, 0.5181], ["O", 0.8781, 0.9947, 0.0139], ["Ti", 0.6669, 0.2482, 0.3244], ["Zr", 0.8928, 0.0846, 0.3992], ["Zr", 0.1069, 0.2708, 0.4267], ["Zr", 0.1407, 0.8094, 0.6003], ["O", 0.693, 0.3025, 0.159], ["Zr", 0.1014, 0.3053, 0.7298], ["N", 0.2103, 0.1746, 0.0988], ["O", 0.9121, 0.304, 0.0092], ["Zr", 0.8784, 0.8259, 0.1101], ["Zr", 0.1513, 0.9763, 0.8332], ["Zr", 0.8489, 0.7942, 0.6184], ["Zr", 0.2716, 0.4703, 0.9125], ["O", 0.3199, 0.047, 0.8439], ["O", 0.9676, 0.1684, 0.5771], ["O", 0.9872, 0.1614, 0.1747], ["O", 0.3384, 0.6276, 0.9746], ["N", 0.4333, 0.117, 0.5426], ["N", 0.7648, 0.0812, 0.2587], ["O", 0.2767, 0.44, 0.4512], ["O", 0.271, 0.9911, 0.2525], ["O", 0.4354, 0.3923, 0.6105], ["N", 0.6834, 0.6997, 0.5963], ["O", 0.1184, 0.5864, 0.9026], ["N", 0.0482, 0.398, 0.5636], ["O", 0.8274, 0.9716, 0.5451], ["O", 0.5096, 0.8026, 0.2193], ["Zr", 0.6089, 0.9691, 0.2059], ["N", 0.6921, 0.4105, 0.6413], ["O", 0.9161, 0.3346, 0.747], ["Zr", 0.4855, 0.0826, 0.9431], ["O", 0.1669, 0.7093, 0.1965], ["O", 0.1789, 0.8397, 0.4174], ["O", 0.2278, 0.2176, 0.6284], ["O", 0.4244, 0.6491, 0.5839], ["O", 0.4899, 0.1868, 0.7748], ["O", 0.5534, 0.9014, 0.6134], ["O", 0.3405, 0.816, 0.0756], ["O", 0.9561, 0.6497, 0.6875], ["O", 0.6992, 0.8485, 0.0849], ["O", 0.0516, 0.1261, 0.7937], ["O", 0.9124, 0.2663, 0.3867], ["Ti", 0.8368, 0.3865, 0.8838], ["Zr", 0.5674, 0.3808, 0.0424], ["O", 0.1993, 0.8014, 0.8116], ["N", 0.0077, 0.9063, 0.6981], ["O", 0.1365, 0.9326, 0.0103], ["N", 0.5939, 0.3925, 0.3929], ["Zr", 0.4964, 0.7042, 0.0502], ["O", 0.177, 0.6327, 0.5899], ["Zr", 0.3264, 0.8077, 0.2609], ["Ti", 0.0069, 0.5578, 0.5299], ["Zr", 0.536, 0.7657, 0.4732], ["Ti", 0.5127, 0.516, 0.2897], ["N", 0.8514, 0.5425, 0.9143], ["O", 0.6056, 0.6261, 0.382], ["O", 0.4494, 0.2471, 0.0426], ["O", 0.9827, 0.7579, 0.9796], ["Ti", 0.7389, 0.9804, 0.9095], ["O", 0.5649, 0.6786, 0.8894], ["O", 0.9858, 0.9051, 0.2418], ["Zr", 0.8521, 0.3337, 0.5635], ["Zr", 0.3641, 0.176, 0.1993], ["O", 0.6743, 0.3452, 0.8989]]}, "structure_after_r2scan": {"lattice_angstrom": [[11.142, -0.007, -0.209], [-0.007, 11.123, -0.129], [-0.209, -0.129, 11.034]], "sites_fractional": [["Ti", 0.0297, 0.7408, 0.3161], ["O", 0.1437, 0.3318, 0.9033], ["O", 0.0754, 0.5821, 0.367], ["Ti", 0.3501, 0.1195, 0.6853], ["O", 0.3641, 0.6184, 0.313], ["N", 0.5336, 0.1415, 0.3352], ["O", 0.2442, 0.9748, 0.6272], ["Zr", 0.418, 0.2995, 0.4498], ["O", 0.7808, 0.8352, 0.7901], ["O", 0.7917, 0.0841, 0.7499], ["O", 0.7312, 0.1805, 0.4894], ["O", 0.9, 0.6975, 0.2268], ["O", 0.2412, 0.452, 0.7316], ["N", 0.5467, 0.5394, 0.1361], ["Zr", 0.2701, 0.0228, 0.4424], ["Ti", 0.9696, 0.6425, 0.8551], ["Zr", 0.0883, 0.3022, 0.0828], ["O", 0.4504, 0.4265, 0.8912], ["Ti", 0.9385, 0.0572, 0.6812], ["Zr", 0.6041, 0.0454, 0.519], ["O", 0.2071, 0.4551, 0.0949], ["Ti", 0.3089, 0.5309, 0.5955], ["Zr", 0.1131, 0.0306, 0.1679], ["O", 0.4725, 0.0259, 0.1138], ["N", 0.673, 0.1322, 0.967], ["O", 0.3957, 0.883, 0.4288], ["O", 0.9777, 0.7561, 0.4824], ["Zr", 0.2165, 0.5087, 0.2709], ["O", 0.6361, 0.9091, 0.4045], ["O", 0.5797, 0.9396, 0.8662], ["O", 0.0839, 0.0775, 0.3821], ["O", 0.1032, 0.3594, 0.2678], ["Zr", 0.6109, 0.7813, 0.7602], ["Zr", 0.1909, 0.744, 0.9921], ["O", 0.3899, 0.3767, 0.263], ["Zr", 0.8092, 0.1659, 0.0982], ["N", 0.2789, 0.1977, 0.3708], ["N", 0.8431, 0.5074, 0.4879], ["Zr", 0.5512, 0.3614, 0.75], ["Ti", 0.6862, 0.5299, 0.526], ["O", 0.8614, 0.9935, 0.0065], ["Ti", 0.6627, 0.2448, 0.3325], ["Zr", 0.8949, 0.0777, 0.391], ["Zr", 0.1065, 0.27, 0.4226], ["Zr", 0.1436, 0.8095, 0.5998], ["O", 0.6914, 0.2977, 0.1684], ["Zr", 0.1043, 0.3048, 0.7245], ["N", 0.2101, 0.1698, 0.0974], ["O", 0.9069, 0.3055, 0.0059], ["Zr", 0.8667, 0.8266, 0.1034], ["Zr", 0.1588, 0.978, 0.8358], ["Zr", 0.8508, 0.7957, 0.6149], ["Zr", 0.2725, 0.4703, 0.916], ["O", 0.3271, 0.05, 0.8456], ["O", 0.9829, 0.1704, 0.5717], ["O", 0.9866, 0.1586, 0.1633], ["O", 0.3399, 0.6287, 0.9771], ["N", 0.434, 0.1168, 0.5461], ["N", 0.7628, 0.0692, 0.2517], ["O", 0.2708, 0.4374, 0.4531], ["O", 0.2767, 0.9888, 0.2516], ["O", 0.4364, 0.4022, 0.6126], ["N", 0.6854, 0.6985, 0.6009], ["O", 0.1203, 0.5888, 0.9014], ["N", 0.0467, 0.4001, 0.5594], ["O", 0.841, 0.9688, 0.5354], ["O", 0.5041, 0.794, 0.2429], ["Zr", 0.606, 0.959, 0.2273], ["N", 0.6957, 0.4053, 0.6453], ["O", 0.9211, 0.3303, 0.7434], ["Zr", 0.4938, 0.0865, 0.9426], ["O", 0.1621, 0.7067, 0.1951], ["O", 0.1747, 0.8402, 0.4129], ["O", 0.2316, 0.2186, 0.6245], ["O", 0.419, 0.6553, 0.5893], ["O", 0.4905, 0.1925, 0.7749], ["O", 0.5561, 0.9006, 0.6232], ["O", 0.3413, 0.8143, 0.0852], ["O", 0.957, 0.6534, 0.6822], ["O", 0.6847, 0.8381, 0.1054], ["O", 0.0589, 0.1262, 0.7925], ["O", 0.9097, 0.2596, 0.3811], ["Ti", 0.8366, 0.3876, 0.8756], ["Zr", 0.5693, 0.3777, 0.0461], ["O", 0.2023, 0.8029, 0.8119], ["N", 0.0136, 0.9069, 0.696], ["O", 0.1368, 0.9322, 0.01], ["N", 0.5901, 0.3861, 0.3975], ["Zr", 0.4993, 0.7045, 0.0611], ["O", 0.1735, 0.632, 0.5867], ["Zr", 0.32, 0.8018, 0.2681], ["Ti", 0.0041, 0.5573, 0.5247], ["Zr", 0.5309, 0.7653, 0.4782], ["Ti", 0.5052, 0.5108, 0.294], ["N", 0.8603, 0.5426, 0.9053], ["O", 0.5968, 0.6175, 0.3951], ["O", 0.4486, 0.2454, 0.0482], ["O", 0.9808, 0.7601, 0.9789], ["Ti", 0.7417, 0.0044, 0.8829], ["O", 0.5674, 0.6872, 0.8998], ["O", 0.9822, 0.9059, 0.2339], ["Zr", 0.8539, 0.331, 0.5621], ["Zr", 0.3666, 0.1698, 0.198], ["O", 0.6736, 0.3721, 0.9021]]}, "run_times": ["r²SCAN and HSE06 on the channel's crystal in our DFT code (8 atoms): 26 s on 16 vCPUs (Intel Xeon).", "melt, quench and vibrations of the glass with PET-MAD, 6 runs (104 atoms): 1,707 to 2,319 s each on 4 vCPUs (AMD EPYC).", "r²SCAN relaxation of the glass in our DFT code, 6 runs (104 atoms): 176 to 435 s each on 16 vCPUs (AMD EPYC, Intel Xeon).", "levels of the glass in our DFT code, once with HSE06 and twice with dielectric-dependent PBE0, 6 runs (104 atoms): 239 to 404 s each on 16 vCPUs (AMD EPYC, Intel Xeon).", "melt and quench of the insulator on the channel with PET-MAD, 10 runs (215 atoms): 553 to 1,482 s each on 16 vCPUs (AMD EPYC, Intel Xeon).", "r²SCAN relaxation of the stack in our DFT code, 10 runs (215 atoms): 117 to 419 s each on 16 vCPUs (AMD EPYC, Intel Xeon)."]}